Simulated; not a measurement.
{"formula": "BeSiN2", "space_group": "Pna2_1", "property": "relaxed structure and ground state", "method": {"name": "PBEsol", "program": "dft", "in_general": "The crystal is relaxed with density functional theory in a plane-wave PAW code, using PBEsol, a GGA functional, with spin. DFT starts from a learned potential's guess (PET-MAD or PET-OMat) where that lies near the starting structure, and from the starting structure too where the guess goes far. A few collinear magnetic orders are tried wherever a moment survives, and the relaxation keeps the starting symmetry unless such an order lowers it. All this is at 0 K, for perfectly ordered crystals, without zero-point energy, spin–orbit coupling, a Hubbard U or long-range dispersion forces."}, "values": {"volume_Å3_per_atom": 8.34, "density_g_per_cm3": 3.24, "formation_energy_eV_per_atom": -1.338, "band_gap_eV": 4.96, "least_direct_gap_eV": 5.12, "magnetic_order": "none"}, "structure": {"cell": {"a": 4.973, "b": 5.741, "c": 4.673}, "sites": [["Be", "4a", 0.083, 0.1252, 0], ["Si", "4a", 0.0856, 0.6251, -0.0007], ["N", "4a", 0.0836, 0.127, 0.3781], ["N", "4a", 0.08, 0.6231, 0.375]], "relaxed_in": "PBEsol", "starting_structure": "a measured one from the Crystallography Open Database", "before_relaxation": {"space_group": "Pna2_1", "cell": {"a": 4.977, "b": 5.747, "c": 4.674}, "sites": [["Be", "4a", 0.083, 0.125, 0], ["Si", "4a", 0.083, 0.625, 0], ["N", "4a", 0.083, 0.125, 0.376], ["N", "4a", 0.083, 0.625, 0.376]]}}, "measured": ["Measured at an unlisted temperature: a = 4.977 Å, b = 5.747 Å and c = 4.674 Å (Eckerlin, Zeitschrift für anorganische und allgemeine Chemie 353, 225, 1967; COD 1535904). The relaxed volume is 0.2% smaller. In the measured cell, the relaxed fractional coordinates put every atom within 0.02 Å of its measured place."], "notes_on_the_results": {"notes": ["Relaxed BeSiN₂: space group Pna2_1, 16 atoms in the primitive cell, 8.34 Å³ per atom, 3.24 g/cm³", "Neighbours: Be has 4 N (2 at 1.76 and 2 at 1.77 Å) [BeN₄ tetrahedron]. Si has 4 N (1 at 1.74, 2 at 1.75 and 1 at 1.76 Å) [SiN₄ tetrahedron]. N1 has 2 Si at 1.74 and 1.75 Å and 2 Be at 1.76 and 1.77 Å. N2 has 2 Si at 1.75 and 1.76 Å and 2 Be at 1.76 and 1.77 Å. The shortest Be–Si distance is 2.86 Å, Be–Be 2.86 Å and Si–Si 2.87 Å.", "Formation energy: −1.338 eV per atom, from hcp Be (space group P6_3/mmc), Si (space group Fd-3m) and N₂ molecules.", "Magnetism: no moments survive from a start with parallel spins.", "Band gap (PBEsol): 4.96 eV, indirect, from Γ to a point near k = (0, 0.35, 0). The least direct gap is 5.12 eV, at a point near k = (0, 0.28, 0). Here k is in the reciprocal axes of the conventional cell."]}, "run_times": {"this_calculation": ["PBEsol single point, 2 runs (16 atoms): 14 s (72 k-points, spin-polarised) and 15 s (300 k-points) on 4 vCPUs (AMD EPYC).", "PBEsol relaxation (16 atoms, 72 k-points, 5 steps): 15 s on 4 vCPUs (AMD EPYC).", "PBEsol single point with band energies, 3 runs (16 atoms, 72 k-points): from 6 s (bands at 24 k-points) to 24 s (bands at 95 k-points) on 4 vCPUs (AMD EPYC), summing to 38 s.", "Together these used 5.5 vCPU-minutes."]}}